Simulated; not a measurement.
{"material": "amorphous As₃₆Ge₂₄Te₄₀", "family": "selector and phase-change alloys", "design": {"base": "As", "second": "Ge", "second_percent": 24, "third": "Te", "third_percent": 40, "fourth": null, "fourth_percent": 0}, "nominal_atomic_percent": {"As": 36.0, "Ge": 24.0, "Te": 40.0}, "method": "One cell of this glass, which learned potentials quenched from the melt and DFT then relaxed. One cell's values scatter about the glass's. The melts were cooled under a load, which was chosen to bring six trial glasses near their measured densities. So fast a quench leaves more disorder than a real glass has, and the composition may really crystallise or unmix. VASP then calculated the cells in r²SCAN+rVV10 at one k-point, without spin. A cell counts as relaxed if no force is over 0.15 eV/Å. A learned potential proposes how the ions follow a strain or a field, and directions in which it slides are pinned. That can leave one cell's modulus a fifth too high. The moduli are Voigt's averages, an upper bound. Neighbours are counted within 0.4 Å of the sum of their covalent radii but not across four-membered rings, and their means are over the atoms. The mean bond length averages each kind of bond's median. The formation energy is from the elements' crystals and molecules, whose runs had their own cutoff and k-meshes, with no correction. The electrons' responses are plain r²SCAN's. The spectrum is of independent electrons on a finer mesh, with the empty bands raised by HSE06's shift. Tauc's line is fitted where α is 100,000 to 400,000 per cm. The index is at 1550 nm, from that spectrum alone. The index leaves out the defects' absorption, below the Tauc gap or under 0.25 eV in r²SCAN. A nearly gapless cell's index can be a fifth from the others'.", "check_against_measurements": {"summary": "Against measurements on chalcogenide films and glasses, this method's mean error, and its root-mean-square error in a change, were: density 3% low and 4% (32 cases, and 1 with no value); Young's modulus 14% low and 20% (32 cases); index 7% high and 11% (18 cases); dielectric constant κ 4% high and 24% (8 cases, and 2 with no value); Tauc gap 22% low and 29% (27 cases). Over amorphous materials of all sorts, they were 1% high and 2% for 50 bond lengths, and 1% high and 13% for 53 coordination numbers. Between like materials the Tauc gap did no better than predicting no change. There were too few cases to judge dielectric constant κ. No formation energy or thermal conductivity was compared.", "properties": {"density": {"bar": "met", "least_change_taken_as_resolved": "10%"}, "Young's modulus": {"bar": "missed, with an error in a change of 20%, against a bar of 13% and 44% for predicting no change", "least_change_taken_as_resolved": "22%"}, "refractive index": {"bar": "missed, with an error in a change of 11%, against a bar of 3.5% and 22% for predicting no change", "least_change_taken_as_resolved": "13%"}, "mean bond length": {"bar": "missed, with an error in a change of 2.7% among films, against a bar of 2% and 22% for predicting no change", "least_change_taken_as_resolved": "4%"}, "mean coordination number": {"bar": "missed, with an error in a change of 13% (15% among films), against a bar of 10% and 69% for predicting no change", "least_change_taken_as_resolved": "17%"}}, "failed": {"Tauc gap, between like materials": "an error in a change of 29%, against a bar of 9% and 24% for predicting no change"}}, "doubts": ["Its gap in r²SCAN is under 0.25 eV on the spectrum's finer mesh, and defect levels often inflate such a cell's ε∞, which here is 16.8."], "atoms_in_the_cell": {"As": 36, "Ge": 24, "Te": 40}, "density_g_per_cm3": 5.287, "youngs_modulus_gpa": 28.927, "mean_coordination": 2.88, "mean_bond_length_angstrom": 2.579, "formation_energy_ev_per_atom": 0.077, "refractive_index": 4.582, "tauc_gap_ev": 0.439, "bulk_modulus_gpa": 21.679, "shear_modulus_gpa": 11.321, "electronic_dielectric_constant": 16.815, "hse06_gap_between_levels_at_gamma_ev": 0.51, "failures": [], "structure_from_the_learned_potential": {"cubic_cell_side_angstrom": 14.448, "positions_angstrom": {"As": [[12.812, 12.759, 11.312], [2.031, 12.535, 13.914], [6.335, 8.304, 7.584], [5.821, 7.622, 0.629], [7.184, 9.345, 13.802], [8.956, 6.468, 13.194], [10.65, 9.385, 12.202], [9.535, 12.772, 8.333], [3.687, 11.234, 0.823], [14.0, 1.275, 4.452], [8.09, 12.176, 6.421], [10.142, 8.511, 6.258], [0.498, 10.577, 14.212], [9.186, 11.318, 11.769], [5.297, 6.055, 7.761], [9.507, 8.613, 14.29], [11.533, 0.878, 7.862], [0.822, 4.243, 3.499], [8.675, 10.698, 9.425], [4.555, 5.965, 5.356], [3.05, 6.679, 8.609], [11.934, 0.021, 3.769], [10.188, 1.443, 5.809], [6.932, 14.265, 3.466], [13.784, 7.411, 7.564], [7.219, 10.952, 3.38], [11.771, 1.028, 0.357], [0.152, 6.603, 3.811], [10.46, 13.417, 11.449], [2.293, 6.539, 6.203], [4.422, 0.823, 9.759], [10.501, 1.564, 2.446], [6.645, 1.41, 7.206], [3.778, 10.068, 4.623], [2.063, 6.413, 13.835], [13.147, 3.566, 4.877]], "Ge": [[12.797, 10.66, 12.682], [4.391, 7.024, 13.135], [9.304, 3.714, 9.05], [1.568, 8.711, 12.813], [8.018, 0.059, 5.679], [7.737, 0.178, 9.072], [12.458, 8.067, 9.545], [4.623, 13.764, 4.365], [8.516, 2.985, 6.863], [0.449, 10.109, 2.239], [5.438, 8.278, 5.27], [12.998, 7.09, 1.99], [12.022, 3.453, 2.733], [10.925, 5.452, 14.174], [9.988, 14.089, 13.775], [3.41, 3.892, 11.1], [2.074, 14.37, 9.814], [7.496, 11.244, 0.903], [10.707, 9.559, 8.456], [2.292, 9.001, 6.272], [3.154, 12.977, 2.499], [8.341, 7.029, 7.052], [4.021, 2.412, 2.788], [13.904, 1.031, 6.911]], "Te": [[3.523, 4.76, 1.845], [9.596, 11.721, 4.298], [13.968, 0.128, 12.828], [12.392, 9.544, 2.624], [1.023, 12.092, 3.871], [4.515, 11.997, 6.283], [10.701, 5.763, 2.411], [11.721, 6.416, 6.317], [5.864, 13.102, 10.113], [1.166, 4.854, 11.952], [14.138, 3.504, 1.222], [3.214, 3.452, 8.447], [2.633, 0.785, 1.263], [3.402, 1.481, 5.172], [5.813, 13.04, 0.078], [14.178, 9.68, 6.27], [13.098, 13.383, 1.599], [8.093, 5.04, 5.31], [13.056, 6.926, 13.752], [12.162, 5.887, 10.85], [7.426, 8.35, 3.57], [3.218, 9.386, 8.654], [4.06, 1.614, 12.221], [7.341, 5.508, 0.58], [8.256, 2.095, 10.824], [0.159, 1.578, 10.546], [5.412, 5.559, 11.239], [2.369, 12.168, 11.268], [7.713, 0.746, 13.786], [4.006, 9.428, 12.166], [2.025, 7.994, 2.572], [1.167, 13.574, 7.459], [10.019, 11.975, 0.83], [6.629, 2.277, 2.722], [12.164, 11.587, 7.711], [10.95, 3.184, 13.068], [8.796, 6.208, 9.49], [14.325, 9.551, 10.734], [0.504, 3.461, 7.671], [11.86, 3.329, 8.973]]}}, "structure_relaxed_by_dft": {"cubic_cell_side_angstrom": 14.418, "positions_angstrom": {"As": [[12.819, 12.758, 11.388], [1.96, 12.441, 13.896], [6.303, 8.337, 7.576], [5.928, 7.568, 0.618], [7.229, 9.299, 13.754], [9.049, 6.501, 13.094], [10.692, 9.38, 12.225], [9.479, 12.692, 8.288], [3.664, 11.179, 0.82], [13.881, 1.335, 4.437], [7.986, 12.154, 6.39], [10.134, 8.56, 6.231], [0.537, 10.423, 14.146], [9.198, 11.294, 11.759], [5.283, 6.06, 7.8], [9.527, 8.588, 14.316], [11.426, 0.888, 7.854], [0.701, 4.333, 3.661], [8.663, 10.606, 9.45], [4.449, 6.005, 5.403], [3.048, 6.737, 8.693], [11.821, 0.075, 3.784], [10.164, 1.445, 5.785], [6.967, 14.233, 3.377], [13.755, 7.407, 7.576], [7.123, 10.973, 3.308], [11.721, 1.112, 0.338], [0.077, 6.725, 3.905], [10.467, 13.404, 11.409], [2.21, 6.593, 6.306], [4.379, 0.617, 9.467], [10.404, 1.606, 2.418], [6.631, 1.47, 7.114], [3.713, 10.082, 4.597], [2.425, 6.064, 14.077], [13.023, 3.599, 4.923]], "Ge": [[12.81, 10.659, 12.727], [4.566, 6.851, 13.071], [9.252, 3.781, 8.995], [1.462, 8.382, 12.768], [8.005, 0.07, 5.624], [7.737, 0.234, 8.987], [12.476, 8.047, 9.576], [4.647, 13.778, 4.312], [8.506, 3.06, 6.787], [0.373, 10.16, 2.227], [5.373, 8.303, 5.275], [12.908, 7.137, 2.063], [11.897, 3.515, 2.767], [10.98, 5.439, 14.134], [9.972, 14.088, 13.739], [3.493, 3.713, 10.991], [2.022, 14.202, 9.731], [7.475, 11.242, 0.838], [10.7, 9.476, 8.488], [2.269, 9.068, 6.331], [3.194, 13.013, 2.416], [8.32, 7.088, 7.025], [4.059, 2.42, 2.689], [13.784, 1.053, 6.904]], "Te": [[3.661, 4.94, 2.024], [9.483, 11.723, 4.241], [14.013, 0.133, 12.891], [12.289, 9.604, 2.664], [1.065, 12.154, 3.816], [4.494, 12.011, 6.282], [10.594, 5.835, 2.38], [11.724, 6.465, 6.235], [5.967, 12.941, 9.895], [1.438, 4.339, 12.444], [14.092, 3.456, 1.367], [3.211, 3.464, 8.304], [2.722, 0.858, 1.077], [3.335, 1.504, 5.057], [5.692, 12.894, 14.295], [14.071, 9.696, 6.285], [12.993, 13.415, 1.614], [8.012, 5.122, 5.263], [13.165, 6.89, 13.833], [12.382, 5.845, 10.862], [7.333, 8.354, 3.522], [3.227, 9.47, 8.7], [4.212, 1.384, 11.945], [7.437, 5.437, 0.472], [8.25, 2.103, 10.785], [0.201, 1.515, 10.558], [5.503, 5.375, 11.124], [2.365, 12.062, 11.29], [7.62, 0.635, 13.585], [3.915, 9.238, 12.177], [1.957, 8.052, 2.552], [1.133, 13.578, 7.313], [10.011, 11.967, 0.834], [6.661, 2.338, 2.754], [12.076, 11.639, 7.806], [10.642, 3.191, 13.053], [8.792, 6.282, 9.469], [14.291, 9.64, 10.689], [0.42, 3.461, 7.845], [11.824, 3.355, 8.967]]}}, "run_times": ["melt and quench on a learned NEP in LAMMPS, and an anneal on PET-MAD-S 1.6, 6 runs (100 atoms): 1,053 to 1,197 s each on 4 vCPUs (AMD EPYC).", "r²SCAN+rVV10 relaxation in VASP, 6 runs (100 atoms): 301 to 1,341 s each on 16 vCPUs (AMD EPYC, Intel Xeon).", "r²SCAN response to a field in VASP, with no result, 3 runs: 118 to 7,532 s each on 16 vCPUs (AMD EPYC).", "r²SCAN+rVV10 elastic constants in VASP, 6 runs (100 atoms): 879 to 1,145 s each on 16 vCPUs (AMD EPYC, Intel Xeon).", "HSE06 levels in VASP, 4 runs (100 atoms): 180 to 275 s each on 16 vCPUs (AMD EPYC, Intel Xeon).", "r²SCAN optical spectrum in VASP, 4 runs (100 atoms): 399 to 803 s each on 16 vCPUs (AMD EPYC, Intel Xeon).", "r²SCAN response to a field in VASP (100 atoms): 1,895 s on 16 vCPUs (Intel Xeon).", "r²SCAN+rVV10 force constants in VASP (100 atoms): 455 s on 16 vCPUs (AMD EPYC)."]}